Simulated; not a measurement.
{"formula": "ZnSnSbAs", "space_group": "Cc", "property": "point defect", "of": {"defect": "Sn on Zn's site"}, "method": {"name": "HSE06 supercell at one k-point, with the atoms held where r²SCAN+rVV10 left them after a search in PBEsol, and corrected for its size", "program": "VASP 6.6.1, with our DFT code for the band gap and the permittivities, and pydefect 0.10.1 for the correction"}, "notes": ["Charges from +2 to 0 were calculated, in a supercell of 48 atoms whose images lie 11.3 Å apart. There, at one mean-value k-point, away from Γ, VASP relaxed eleven defect structures with PBEsol, and then, with r²SCAN+rVV10, the best at each charge that the defect held. A relaxation stops, often at its first step in the second functional, once it is predicted to gain under 4 meV more in the first or 8 meV in the second, and that gain is counted. One that runs out of steps may have up to 50 meV left. The size correction (after Kumagai and Oba) uses a static permittivity of 14.4 to 17.0 by axis, from our DFT code's perturbation theory with r²SCAN. That functional gives this crystal a direct gap of only 0.19 eV, so the permittivity is a rough one, from a coarse k-mesh that avoids the points of high symmetry.", "A shallow level's depth isn't the hybrid's own, since the model takes its mass and permittivity from the study in r²SCAN.", "The remaining notes are on the crystal's structure and ground state.", "The ground state's two gaps alone don't show whether spin–orbit coupling has inverted the bands.", "With spin–orbit coupling a gap in r²SCAN+rVV10 is usually too narrow, unless the bands are inverted, so it needn't be nearer the real one than the gap without."], "caution": "Some of these results are doubtful; see the notes after them.", "values": {"host_band_gap_eV": 0.51, "stable_charges": [2, 1, 0], "further_charges_may_be_stable": true, "transition_levels": [{"charges": "+2/+1", "above_valence_band_eV": 0.5, "below_conduction_band_eV": 0.01, "kind": "shallow donor"}, {"charges": "+1/0", "above_valence_band_eV": 0.51, "below_conduction_band_eV": 0.0, "kind": "shallow donor"}]}, "structure": {"cell": {"a": 8.575, "b": 8.574, "c": 7.418, "beta": 125.18}, "sites": [["Zn", "4a", 0, 0.1393, 0], ["Sn", "4a", 0.025, 0.3851, 0.5], ["Sb", "4a", 0.1249, 0.1114, 0.7507], ["As", "4a", 0.1498, 0.3632, 0.2494]], "relaxed_in": "r²SCAN+rVV10", "starting_structure": "a calculated one from the Open Quantum Materials Database"}, "ground_state": {"method": "r²SCAN+rVV10", "program": "our DFT code", "energy_above_hull_meV_per_atom": 12, "magnetic_order": "none"}, "notes_on_the_results": {"notes": ["VASP then ran HSE06 on three of the defect's structures and on the perfect cell, with the atoms held. Those are the states that were stable in r²SCAN or might become so, and the hybrid hasn't tested any other charge. The valence-band top is the perfect cell's highest level, moved by r²SCAN's step from its k-point to the true top, and the gap of 0.5 eV is HSE06's by our DFT code. These values leave out spin–orbit coupling, which narrows the ground state's gap by 0.11 eV.", "As the Fermi level rises through the gap, the defect's charge goes from +2 to +1, then 0. (+2/+1) is shallow: no deeper state of its electron was found, and a hydrogen-like model with a calculated band mass of 0.054 free-electron masses binds it by roughly 0.012 eV. (+1/0) is shallow: no deeper state of its electron was found, and a hydrogen-like model with a calculated band mass of 0.054 free-electron masses binds it by under 0.01 eV. No negative state was found to be stable in the gap.", "Counting from the valence-band top, the study from r²SCAN+rVV10's energies, in the same gap, has (+2/+1) shallow, about 0.012 eV from the conduction-band bottom by a hydrogen-like model; (+1/0) shallow, under 0.01 eV from the conduction-band bottom by a hydrogen-like model.", "At a charge of +2, it has 2 As at 2.65 Å and 2 Sb at 2.82 Å, where Zn had 2 As at 2.46 Å and 2 Sb at 2.63 Å.", "No run was made at a negative charge, since the search stops where PBEsol shows no level of the defect's own for more electrons, so such a state isn't ruled out.", "With so narrow a gap in r²SCAN the bands are far from parabolic, so the band mass is rough, and so is a shallow level's depth. Only the nearest neighbours are listed, so longer bonds may be left out.", "The remaining notes are on the crystal's structure and ground state.", "In r²SCAN+rVV10, a gap as narrow as this crystal's is often half the real one, or less."], "on_the_method": {"known_error": "This sort of defect wasn't checked systematically, but donors' levels deeper than 0.1 eV were 0.3 eV from measured ones on average, and anion vacancies' 0.5 eV."}}, "run_times": {"this_property": ["Our DFT code, r²SCAN single point, 2 runs (8 atoms): 11 s (45 k-points) and 29 s (180 k-points) on 4 vCPUs (AMD EPYC).", "Our DFT code, r²SCAN single point with band energies (8 atoms, 5×5×5 k-mesh, bands at 194 k-points): 17 s on 16 vCPUs (AMD EPYC).", "Our DFT code, r²SCAN single point with band energies, 2 runs (8 atoms, 5×5×5 k-mesh): 19 s (bands at 5 k-points) and 26 s (bands at 20 k-points) on 4 vCPUs (AMD EPYC).", "Our DFT code, HSE06 single point with band energies, 2 runs (8 atoms, 75 k-points): 2.2 min (bands at 3 k-points) and 3.0 min (bands at 5 k-points) on 16 vCPUs (AMD EPYC).", "Our DFT code, r²SCAN single point with band energies (8 atoms, 75 k-points, bands at 4 k-points): 13 s on 4 vCPUs (AMD EPYC).", "Our DFT code, r²SCAN DFPT permittivity and Born charges with their ground state (8 atoms, 36 k-points): 1.9 min on 16 vCPUs (AMD EPYC).", "Our DFT code, r²SCAN DFPT Γ-point phonons with their ground state (8 atoms, 36 k-points): 28 s on 16 vCPUs (AMD EPYC).", "pydefect, finite-size charge corrections, 10 runs: 2 s each on 4 vCPUs, summing to 20 s.", "Its runs, timed or not, include those on the perfect crystal, and the semilocal search for the defect's structures."]}}